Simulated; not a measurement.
{"formula": "Ag2HgSnSe2S2", "space_group": "C2", "property": "quasiparticle band gap", "method": {"name": "G₀W₀ from HSE06 with the DFT code's correction for the incomplete basis, without phonons or spin–orbit coupling, but for the values that name the coupling", "program": "The DFT code, with the basis correction from", "known_error": "In our tests on 27 compounds of Ag, G₀W₀ from HSE06 with the basis correction and the self-energy's diagonal alone missed 14 measured band gaps by 0.3 eV on average (by 11% in the median) and by 0.8 at worst, and was too wide in 13 and too narrow in 1. It lay from 0.01 eV above to 1.25 eV above the 13 measured optical gaps, which excitons can lower, and differed from them by 20% in the median. Spin–orbit coupling was included in 1 of those tests."}, "notes": ["For the gap with spin–orbit coupling, each band edge is moved as the coupling moves it in r²SCAN."], "values": {"band_gap_eV": 1.1, "gap_type": "direct", "valence_top_at": "Γ", "conduction_bottom_at": "Γ", "least_direct_gap_eV": 1.1, "numerical_error_eV": 0.26, "quasiparticle_weight_at_valence_top": 0.76, "quasiparticle_weight_at_conduction_bottom": 0.78, "gap_between_the_same_states_in_HSE06_eV": 0.75, "gap_between_the_same_states_with_bare_exchange_eV": 5.9, "band_gap_with_spin_orbit_eV": 1.09, "least_direct_gap_with_spin_orbit_eV": 1.09}, "structure": {"cell": {"a": 13.379, "b": 5.81, "c": 5.873, "beta": 115.6}, "sites": [["Ag", "4c", 0.2463, 0, 0.2898], ["Hg", "2a", 0, 0.5577, 0], ["Sn", "2b", 0, 0.0416, 0.5], ["Se", "4c", 0.1335, 0.7855, 0.8565], ["S", "4c", 0.1155, 0.2673, 0.3618]], "relaxed_in": "r²SCAN+rVV10", "starting_structure": "a calculated one from the Open Quantum Materials Database"}, "ground_state": {"method": "r²SCAN+rVV10", "program": "dft", "energy_above_hull_meV_per_atom": 29, "band_gap_eV": 0.2, "band_gap_with_spin_orbit_eV": 0.18, "magnetic_order": "none"}, "notes_on_the_results": {"notes": ["On 72 k-points, with the screening and the empty bands cut off at 100 eV, G₀W₀'s gap is an unconverged 0.84 eV between the final edge states. Extrapolating the mesh, from 30 and 72 points, changes that by +0.06 eV. The DFT code's own correction for the incomplete basis, taken from two further runs on that finer mesh, one without it and one with it and with the program's own choice of bands and screening cutoff, changes it by +0.21 eV. The numerical error is about ±0.26 eV, mostly from the basis. The basis's share of that error isn't measured for this crystal, but is taken as 40% of the correction, and at least 0.25 eV.", "The compact d levels of Ag converge very slowly with the basis in GW, so where they form a band edge, the gap rests on the DFT code's correction for that basis, and may be off by a few tenths of an eV.", "With the coupling, r²SCAN's least direct gap is 0.21 eV. Its bands are taken not to be inverted, since the states on the gap's two sides don't exchange their weights on the elements.", "As is usual, this G₀W₀ takes only the self-energy's diagonal, and linearises the quasiparticle equation. The weights Z are from the runs without the basis correction.", "The DFT code gives the quasiparticle levels and their correction for the basis, and our own scripts extrapolate them in k-points and interpolate them onto a denser mesh of k-points."]}, "run_times": {"this_property": ["G₀W₀@HSE06 quasiparticle energies with their ground state (8 atoms, 30 k-points, 525 bands, 100 eV screening cutoff): 59 s on 16 vCPUs (AMD EPYC).", "G₀W₀@HSE06 quasiparticle energies with their ground state (8 atoms, 72 k-points, 525 bands, 100 eV screening cutoff): 1.9 min on 60 vCPUs (Intel Xeon).", "r²SCAN+rVV10 single point with band energies, 2 runs (8 atoms, 128 k-points): 21 s (bands at 2 k-points) and 30 s (bands at 32 k-points) on 4 vCPUs (AMD EPYC).", "G₀W₀@HSE06 quasiparticle energies without the basis correction, with their ground state (8 atoms, 72 k-points, 525 bands, 100 eV screening cutoff): 8.2 min on 4 vCPUs (Intel Xeon).", "G₀W₀@HSE06 quasiparticle energies with the basis correction, with their ground state (8 atoms, 72 k-points, 328 bands, 100 eV screening cutoff): 7.1 min on 4 vCPUs (Intel Xeon).", "r²SCAN single point, 2 runs (8 atoms): 10 s (48 k-points) and 22 s (200 k-points) on 4 vCPUs (AMD EPYC).", "r²SCAN single point with band energies (8 atoms, 128 k-points, bands at 194 k-points): 18 s on 16 vCPUs (AMD EPYC).", "r²SCAN single point with band energies, 4 runs (8 atoms): from 14 s (75 k-points, bands at 7 k-points) to 18 s (128 k-points, bands at 5 k-points) on 4 vCPUs (AMD EPYC), summing to 66 s.", "r²SCAN+SOC single point with band energies, 2 runs (8 atoms, 75 k-points): 24 s (with a search for the band edges over many further k-points) and 24 s (bands at 7 k-points) on 16 vCPUs (AMD EPYC).", "Together these used 3.6 vCPU-hours."]}}